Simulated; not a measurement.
{"formula": "In2SbAs", "space_group": "P-4m2", "property": "orbital make-up of the electronic states", "method": {"name": "r²SCAN+rVV10, with Löwdin's projections of the states", "program": "our DFT code", "known_error": "In our tests on 61 crystals, our DFT code and VASP agreed within 0.05 eV on a centre and 1 point on a share nine times in ten, but another choice of orbitals often changes a share by 10 to 60% of itself, and typically moves a centre by 0.1 eV, or by 0.3 for an early metal's d and 0.7 for a metal's p."}, "notes": ["Our DFT code projects the states on free atoms' orbitals, made orthogonal by Löwdin's method, and our own script averages over energy, so counts and shares are approximate.", "A shell's centre is the mean energy of the middle 80% of its filled states, over all its element's atoms, and its marks are the means around their 10% and 90% points. Its count includes its share of the bonds, so a formally empty shell has one too.", "Energies are from the Fermi level, and states are counted down to −17 eV. A shell may have gaps between its marks, so its centre is a mean and needn't be a level. Weight in a distant band can pull a mark far out, and the centre too.", "Densities of states are of both spins, and are converged to about 5%, except beside narrow peaks and in dips. Those at the Fermi level are averaged over about 0.1 eV, so beside a steep edge they take in its tail.", "The rest of the states lies in shells that aren't named, such as most elements' outer s, or in no orbital, as between the atoms.", "These states are calculated without spin–orbit coupling, which would split In 5p and Sb 5p."], "caution": "The crystal's structure or ground state is in some doubt; see the notes after the results.", "structure": {"cell": {"a": 4.456, "c": 6.309}, "sites": [["In", "2g", 0, 0.5, 0.2669], ["Sb", "1a", 0, 0, 0], ["As", "1c", 0.5, 0.5, 0.5]], "relaxed_in": "r²SCAN+rVV10", "starting_structure": "an ordered model of a disordered alloy, made by putting other elements into a structure from the Materials Project or the Crystallography Open Database and relaxing it with the learned potential PET-OMat"}, "values": {"filled_shells": {"In 5s": {"electrons_per_atom": 1.1, "centre_eV": -5.93, "lower_mark_eV": -10.5, "upper_mark_eV": -3.3}, "In 5p": {"electrons_per_atom": 1.8, "centre_eV": null, "lower_mark_eV": null, "upper_mark_eV": -1.1}, "Sb 5s": {"electrons_per_atom": 1.5, "centre_eV": -9.26, "lower_mark_eV": -10.4, "upper_mark_eV": -5.6}, "Sb 5p": {"electrons_per_atom": 3.6, "centre_eV": -2.45, "lower_mark_eV": -5.6, "upper_mark_eV": -0.7}, "As 4s": {"electrons_per_atom": 1.5, "centre_eV": -10.86, "lower_mark_eV": -12.2, "upper_mark_eV": -7.4}, "As 4p": {"electrons_per_atom": 3.7, "centre_eV": -2.79, "lower_mark_eV": -5.6, "upper_mark_eV": -1.1}}, "states_at_the_fermi_level_per_eV_per_atom": 0.002, "mean_states_per_eV_per_atom_in_ranges_from_the_fermi_level": {"−1.5 to 0 eV": 0.41, "−0.3 to 0 eV": 0.078, "0 to 0.3 eV": 0.0, "0 to 1.5 eV": 0.066}, "shares_at_the_fermi_level_percent": {"Sb 5p": 51, "As 4p": 34, "In 5p": 12, "In 5s": 1, "the rest": 2}, "states_at_the_fermi_level_per_eV_per_atom_of_its_element": {"In 5s": 0.0, "In 5p": 0.0, "Sb 5s": 0.0, "Sb 5p": 0.004, "As 4s": 0.0, "As 4p": 0.003}}, "ground_state": {"method": "r²SCAN+rVV10", "program": "our DFT code", "energy_above_hull_meV_per_atom": 23, "magnetic_order": "none"}, "notes_on_the_results": {"notes": ["Part of In 5p lies far down, among the s bands, which pull its lower mark down to −10.4 eV, and can pull its centre too, which comes out at −3.82 eV, so neither is given as a value.", "Within 1.5 eV of the Fermi level the density of states, per eV and atom and averaged over about 0.1 eV, is highest (0.69) at −1.30 eV. Unaveraged, it is under 0.002, as in a gap or a very light band, from about +0.00 to +0.45 eV.", "The remaining notes are on the crystal's structure and ground state.", "Another structure of this formula, one from Alexandria in space group I-42d, lies 13 meV per atom below the crystal.", "The ground state's bands, in r²SCAN+rVV10, touch or overlap only slightly, and that functional can close a real gap."]}, "run_times": {"this_property": ["Our DFT code, r²SCAN+rVV10 single point with density of states (4 atoms, 384 k-points, 2,475-point k-mesh for the density of states): 41 s on 4 vCPUs (AMD EPYC)."]}}